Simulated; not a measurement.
{"formula": "Li4CoGeO6", "space_group": "C2", "property": "band gap", "method": {"name": "HSE06, without phonons or spin–orbit coupling", "program": "dft", "known_error": "In our tests on 44 magnetic insulators of 3d metals, HSE06 missed the measured gap, mostly an edge of absorption, by 0.7 eV on average, and was usually too wide."}, "notes": ["Excitations within a partly filled d shell can absorb light far below this gap.", "Coordinates of k are in the reciprocal axes of the conventional cell.", "The remaining notes are on the crystal's structure and ground state.", "r²SCAN+U can choose the wrong magnetic order, or give one to a crystal that really has none."], "caution": "The crystal's structure or ground state is in some doubt; see the notes after the results.", "values": {"band_gap_eV": 2.86, "gap_type": "direct", "valence_top_at": "zone-boundary point k = (0, 1, 0)", "conduction_bottom_at": "zone-boundary point k = (0, 1, 0)", "least_direct_gap_eV": 2.86, "sizes_of_the_largest_moments_within_atomic_spheres_μB": {"Co": 0.97}}, "structure": {"cell": {"a": 4.921, "b": 8.458, "c": 5.01, "beta": 109.5}, "sites": [["Li", "2a", 0, 0, 0], ["Li", "2a", 0, 0.3214, 0], ["Li", "2a", 0, 0.6401, 0], ["Li", "2b", 0, 0.1549, 0.5], ["Co", "2b", 0, 0.4867, 0.5], ["Ge", "2b", 0, 0.8245, 0.5], ["O", "4c", 0.2137, 0.6565, 0.7241], ["O", "4c", 0.2494, 0.8392, 0.2788], ["O", "4c", 0.2469, 0.4767, 0.2756]], "relaxed_in": "r²SCAN+U (U = 2.3 eV on Co)", "starting_structure": "a calculated one from the Open Quantum Materials Database"}, "ground_state": {"method": "r²SCAN+U", "program": "dft", "energy_above_hull_meV_per_atom": 0, "band_gap_eV": 1.73, "magnetic_order": "ferromagnetic", "kind_of_order_is_decided_in_this_method": false}, "notes_on_the_results": {"notes": ["Both edges belong to the minority spin.", "The remaining notes are on the crystal's structure and ground state.", "The magnetic order is undecided, since the lowest states are too close to rank with confidence.", "The gap depends on the order: in r²SCAN+U and on the same k-points, another state, with opposed spins and no net moment, has a gap that is 0.11 eV wider."]}, "run_times": {"this_property": ["HSE06 single point with band energies (12 atoms, 84 k-points, bands at 5 k-points, spin-polarised): 33 s on 16 vCPUs (AMD EPYC)."]}}